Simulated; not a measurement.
{"formula": "TiB2", "space_group": "P6/mmm", "property": "the elastic constants, and the bulk, shear and Young's moduli", "method": {"name": "small strains, starting from the crystal as relaxed in revPBE+D3", "program": "our DFT code", "run_in": "revPBE+D3", "as_run": ["Our DFT code strained the relaxed crystal, in revPBE+D3."], "in_general": "The cell is strained slightly along each independent direction, its atoms are relaxed, and the elastic constants are read from the stresses, in the ground state's own method and magnetic order. The moduli are Hill's means for a dense polycrystal at 0 K. They say how a perfect crystal gives at first, and nothing of when it yields or breaks. Our DFT code, VASP or ABINIT gives the forces and stresses, and our own scripts fit the constants to them. Outside our DFT code they also relax the atoms, and they correct VASP's stress for its cutoff."}, "notes": ["Our DFT code strained the relaxed crystal, in revPBE+D3."], "structure": {"cell": {"a": 2.989, "c": 3.157}, "sites": [["Ti", "1a", 0, 0, 0], ["B", "2d", "1/3", "2/3", 0.5]], "relaxed_in": "revPBE+D3", "starting_structure": "a measured one from the Crystallography Open Database"}, "values": {"bulk_modulus_in_GPa": 275, "shear_modulus_in_GPa": 289, "Young's_modulus_in_GPa": 642}, "notes_on_the_results": {"notes": ["Elastic constants in GPa (atoms relaxed under strains of about 2%, x along a and y in the plane of a and b): C₁₁ = 710, C₁₂ = 65.3, C₁₃ = 114, C₃₃ = 489, C₄₄ = 302.", "A polycrystal, by Hill's mean: bulk modulus 275 GPa, shear modulus 289 GPa, Young's modulus 642 GPa, Poisson's ratio 0.11."]}, "run_times": {"this_calculation": ["Our DFT code, revPBE+D3 relaxation in a fixed cell for the elastic constants, 2 runs (3 atoms, 14,375 k-points, 1 step): 3 to 5 s each on 4 vCPUs.", "Our DFT code, revPBE+D3 relaxation in a fixed cell for the elastic constants, 2 runs (3 atoms, 14,375 k-points, 3 steps): 10 to 19 s each on 16 vCPUs (AMD EPYC).", "Together these used 8.3 vCPU-minutes."]}}